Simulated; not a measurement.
{"material": "amorphous SiO₂/largely crystalline HfO₂ with an oxide layer of 75% Zr and 25% Hg", "family": "dipole layers between amorphous silica and largely crystalline hafnia", "design": {"dopant": "Zr", "codopant": "Hg", "share": 25}, "added_cations_1e14_per_cm2": {"Hg": 1.81, "Zr": 5.44}, "method": "Learned potentials made this structure. NEP89 quenched the two films, and PET-MAD relaxed them, and then, with every mass set to 25 u, melted the middle of the stack at 5000 K, held it at 3200 K for 4.5 ps, cooled it to 1400 K in 9 ps and then to 100 K, and relaxed it. r²SCAN at 500 eV (PAW, Γ point, dipole correction) then relaxed it for up to 12 steps, towards 0.12 eV/Å. Atoms tagged 0 stayed where the potentials put them, and those tagged 2 moved as one body. The undoped stacks' and crystalline oxides' values were calculated beforehand in the DFT code, with the same PAW files. A threshold shift is the vacuum step of a blank, which is the same stack with a layer of HfO₂, less this stack's.", "check_against_measurements": "This method missed its check: for six elements, differences between mean shifts were 0.32 V off, where 0.25 was allowed and predicting no change gives 0.44. That supports a large change's direction, and not its size. The other quantities are unchecked. No measured shift was compared for Hg. No measured shift was compared for Zr.", "limits": "There is no silicon channel, gate metal or fixed charge, and the layer was put at the interface by hand. The potentials have no explicit long-range electrostatics. PET-MAD's energies favour large dipoles more than r²SCAN's do, so it probably exaggerates differences between layers. The slab's free faces can set its gap. The melt's height is fixed by an assumed volume for each oxide, which the added thickness mostly repeats.", "note": "This is one small glass. Its step scatters from glass to glass by 0.6 to 1.2 V, depending on the layer, so only the mean of many is a prediction. A state's shares are as the DFT code divides it among the atoms, and another division would give other shares.", "zero_of_the_shifts": "The blank only adds HfO₂ to HfO₂, which should shift nothing, yet its vacuum step lies 0.26 ± 0.05 V from that of the stack with no layer, for an unknown cause. So the zero of these shifts is unsure by about that much, and those from the blank were mostly more negative than the measured ones.", "threshold_shift_of_all_cells_V": {"mean": -0.465, "standard_error": 0.078, "cells": 104, "mean_from_the_stack_with_no_layer": -0.166}, "r2SCAN": {"vacuum_step_hafnia_less_silica_eV": -1.528, "slab_gap_eV": 2.786, "highest_filled_state_shares": {"Si": 0.0, "O": 0.94, "Hf": 0.06, "Zr": 0.0, "Hg": 0.0}, "lowest_empty_state_shares": {"Si": 0.03, "O": 0.45, "Hf": 0.01, "Zr": 0.02, "Hg": 0.49}, "threshold_shift_V": -0.873, "largest_force_left_eV_per_angstrom": 0.619, "dopants": {"Hg": {"effective_coordination_number": 2.28, "oxygen_bond_angstrom": 2.036, "share_of_its_oxygens_on_Si": 0.8, "share_of_its_oxygens_on_Hf": 0.4}, "Zr": {"effective_coordination_number": 5.09, "oxygen_bond_angstrom": 2.064, "share_of_its_oxygens_on_Si": 0.52, "share_of_its_oxygens_on_Hf": 0.4}}, "Si_O_Si_bridges": 40, "oxygens_on_one_Si": 16, "O_O_bonds": 0}, "structure_from_the_learned_potentials": {"cell_angstrom": [10.5, 10.5, 29.0], "elements": "Si O O O O O Si Si Si O O Si O O O O Si O Si O O Si Si O O O Si O O Si O O Si Si O Si O Si O O Si Si Si O O O O O Si O O O O O O O O O Si O O O Si O Si O Si O O O Si O Hf Hf Hf O O O O O O O O O O O O Hf Hf Hf O O Hf Hf Hf O Hf Hf O Hf Hf O O O O O Hf O O O Hf Hf O Hf O O O Hf O Hf O O O O O O O O Hf O O O O O O Hf Hf Hf O Hf O O O O O O O Zr O O Zr O O Hg Zr O O Hg O Zr O O Zr Zr O O", "tags": "1110001011101001010110000001010001111000110010010101001010110110100101012222112221122111111211222121212111221111211122122111122222122121222111221111111111111111111111", "positions_angstrom": [[9.566, 6.036, 10.971], [9.093, 5.122, 9.745], [4.987, 9.961, 10.158], [1.648, 9.165, 5.566], [3.771, 7.743, 5.188], [7.476, 1.032, 5.829], [1.362, 2.486, 12.923], [8.667, 5.42, 8.242], [6.578, 6.543, 15.325], [0.776, 8.875, 11.817], [6.673, 4.029, 10.477], [5.131, 8.196, 5.975], [5.368, 1.407, 13.329], [7.151, 5.95, 8.122], [3.136, 3.356, 7.131], [0.835, 6.949, 13.914], [9.757, 3.975, 6.22], [9.29, 5.282, 12.341], [4.71, 3.02, 7.103], [0.88, 0.994, 12.437], [1.968, 4.355, 9.295], [0.182, 9.459, 6.182], [2.316, 7.725, 5.884], [6.136, 0.165, 7.851], [9.752, 8.157, 5.845], [8.655, 4.036, 7.408], [6.038, 0.501, 6.292], [8.887, 7.484, 10.86], [9.465, 2.635, 5.414], [1.778, 4.778, 10.854], [4.958, 1.707, 6.165], [1.26, 6.576, 5.465], [10.224, 6.617, 6.03], [3.699, 9.212, 10.716], [2.93, 2.323, 13.241], [5.73, 2.786, 10.144], [4.703, 10.238, 15.319], [5.891, 5.716, 7.133], [1.317, 1.88, 8.433], [0.708, 3.971, 6.937], [6.351, 0.006, 9.489], [4.457, 2.685, 12.872], [0.189, 0.71, 8.592], [9.818, 6.382, 7.601], [8.213, 9.157, 12.79], [0.458, 9.828, 7.758], [9.933, 0.17, 5.466], [6.656, 1.452, 10.145], [9.016, 1.282, 6.182], [1.171, 3.509, 11.637], [6.062, 6.858, 5.959], [10.464, 0.344, 10.126], [9.345, 1.273, 7.803], [4.539, 5.926, 8.025], [3.503, 7.822, 9.803], [2.402, 7.455, 7.494], [6.301, 7.76, 11.604], [9.585, 5.311, 5.292], [1.03, 10.37, 11.276], [2.912, 5.582, 11.651], [4.741, 8.423, 7.546], [3.528, 8.593, 12.204], [5.633, 0.986, 14.88], [5.104, 2.772, 8.648], [7.714, 8.525, 11.36], [5.697, 9.625, 5.469], [1.774, 3.389, 8.002], [0.714, 6.118, 10.854], [5.662, 4.224, 6.534], [4.896, 3.978, 13.714], [3.788, 7.325, 8.301], [7.531, 9.544, 10.074], [4.398, 4.563, 23.372], [7.898, 9.816, 23.39], [6.148, 1.899, 22.275], [7.898, 0.784, 21.998], [2.612, 7.427, 20.117], [5.416, 2.256, 15.856], [6.15, 8.521, 23.76], [4.399, 3.31, 21.787], [7.902, 8.565, 21.805], [7.938, 7.366, 18.257], [4.828, 7.387, 17.988], [6.146, 5.711, 23.805], [6.145, 0.465, 23.811], [7.176, 0.449, 14.962], [6.104, 4.575, 20.029], [0.682, 3.398, 16.276], [4.332, 8.532, 19.652], [6.325, 5.964, 18.552], [6.099, 9.837, 19.859], [4.398, 0.783, 21.99], [9.354, 6.018, 17.492], [1.092, 3.469, 19.588], [4.398, 9.818, 23.387], [0.898, 0.784, 21.991], [0.898, 4.565, 23.378], [7.836, 3.244, 19.71], [4.401, 8.563, 21.804], [6.075, 0.752, 18.468], [7.897, 4.563, 23.376], [7.522, 6.344, 14.04], [2.648, 0.467, 23.808], [7.775, 1.889, 18.221], [4.274, 9.863, 17.935], [2.605, 2.033, 20.174], [2.65, 7.153, 22.284], [9.645, 3.271, 23.751], [9.702, 2.51, 20.119], [0.284, 4.593, 18.085], [4.386, 3.541, 19.583], [0.867, 8.567, 19.621], [9.651, 8.524, 23.761], [7.961, 8.757, 19.625], [2.724, 4.57, 19.696], [9.748, 9.973, 15.818], [7.899, 6.039, 21.992], [9.648, 1.902, 22.279], [4.354, 1.896, 18.311], [9.65, 7.154, 22.286], [2.65, 5.712, 23.805], [2.578, 9.862, 19.917], [9.663, 9.944, 19.427], [9.684, 7.497, 20.234], [6.134, 2.03, 20.144], [2.65, 3.272, 23.743], [0.894, 3.311, 21.794], [9.649, 0.467, 23.812], [2.648, 1.9, 22.274], [7.898, 3.312, 21.79], [6.116, 7.323, 20.177], [9.648, 5.712, 23.806], [0.9, 6.036, 21.991], [0.425, 7.406, 17.858], [0.899, 8.562, 21.804], [9.35, 0.539, 17.618], [0.898, 9.818, 23.386], [6.149, 7.154, 22.284], [6.147, 3.269, 23.744], [2.68, 0.747, 18.518], [2.645, 3.901, 15.978], [8.238, 4.91, 18.753], [4.4, 6.036, 21.987], [2.648, 8.524, 23.758], [7.602, 9.962, 17.752], [4.988, 4.537, 17.79], [2.588, 8.274, 15.721], [0.703, 8.523, 16.217], [4.975, 6.253, 15.356], [1.424, 2.253, 17.962], [4.516, 4.127, 15.776], [2.493, 10.302, 10.526], [9.376, 7.491, 15.663], [6.254, 5.807, 11.24], [9.548, 5.99, 14.194], [7.224, 5.721, 16.563], [4.536, 2.756, 11.243], [8.346, 2.416, 12.874], [6.526, 8.193, 15.546], [4.461, 8.489, 16.245], [9.828, 4.896, 15.791], [9.804, 2.047, 16.51], [1.971, 7.338, 12.332], [8.129, 9.262, 14.792], [0.6, 3.037, 14.21], [1.114, 9.945, 17.71]]}, "structure_after_r2SCAN": {"cell_angstrom": [10.5, 10.5, 29.0], "elements": "Si O O O O O Si Si Si O O Si O O O O Si O Si O O Si Si O O O Si O O Si O O Si Si O Si O Si O O Si Si Si O O O O O Si O O O O O O O O O Si O O O Si O Si O Si O O O Si O Hf Hf Hf O O O O O O O O O O O O Hf Hf Hf O O Hf Hf Hf O Hf Hf O Hf Hf O O O O O Hf O O O Hf Hf O Hf O O O Hf O Hf O O O O O O O O Hf O O O O O O Hf Hf Hf O Hf O O O O O O O Zr O O Zr O O Hg Zr O O Hg O Zr O O Zr Zr O O", "tags": "1110001011101001010110000001010001111000110010010101001010110110100101012222112221122111111211222121212111221111211122122111122222122121222111221111111111111111111111", "positions_angstrom": [[9.539, 5.967, 10.992], [9.039, 5.112, 9.75], [4.947, 9.89, 10.124], [1.648, 9.165, 5.566], [3.771, 7.743, 5.188], [7.476, 1.032, 5.829], [1.247, 2.416, 12.704], [8.667, 5.42, 8.242], [6.232, 6.306, 14.929], [0.75, 8.786, 11.85], [6.582, 3.858, 10.66], [5.131, 8.196, 5.975], [5.106, 1.249, 13.181], [7.151, 5.95, 8.122], [3.136, 3.356, 7.131], [0.595, 6.914, 13.93], [9.757, 3.975, 6.22], [9.372, 5.07, 12.308], [4.71, 3.02, 7.103], [0.792, 0.895, 12.37], [1.983, 4.413, 9.256], [0.182, 9.459, 6.182], [2.316, 7.725, 5.884], [6.136, 0.165, 7.851], [9.752, 8.157, 5.845], [8.655, 4.036, 7.408], [6.038, 0.501, 6.292], [8.807, 7.385, 11.087], [9.465, 2.635, 5.414], [1.734, 4.799, 10.807], [4.958, 1.707, 6.165], [1.26, 6.576, 5.465], [10.224, 6.617, 6.03], [3.686, 9.129, 10.716], [2.759, 2.333, 13.206], [5.664, 2.676, 10.148], [5.236, 10.236, 15.395], [5.891, 5.716, 7.133], [1.317, 1.88, 8.433], [0.708, 3.971, 6.937], [6.329, -0.076, 9.477], [4.287, 2.581, 12.709], [0.189, 0.71, 8.592], [9.818, 6.382, 7.601], [7.919, 9.025, 12.887], [0.458, 9.828, 7.758], [9.933, 0.17, 5.466], [6.598, 1.357, 10.175], [9.016, 1.282, 6.182], [1.126, 3.442, 11.463], [6.062, 6.858, 5.959], [10.443, 0.263, 10.102], [9.345, 1.273, 7.803], [4.539, 5.926, 8.025], [3.479, 7.752, 9.82], [2.402, 7.455, 7.494], [6.131, 7.668, 11.454], [9.585, 5.311, 5.292], [0.995, 10.246, 11.225], [2.811, 5.545, 11.742], [4.741, 8.423, 7.546], [3.505, 8.552, 12.23], [5.715, 1.083, 14.653], [5.104, 2.772, 8.648], [7.556, 8.432, 11.399], [5.697, 9.625, 5.469], [1.774, 3.389, 8.002], [0.672, 6.118, 10.844], [5.662, 4.224, 6.534], [4.816, 3.866, 13.493], [3.788, 7.325, 8.301], [7.498, 9.445, 10.088], [4.168, 4.252, 22.94], [7.668, 9.504, 22.958], [5.918, 1.587, 21.843], [7.668, 0.472, 21.566], [2.404, 7.16, 19.644], [5.427, 2.311, 15.633], [5.919, 8.21, 23.328], [4.169, 2.999, 21.355], [7.671, 8.253, 21.373], [7.626, 7.197, 17.834], [4.596, 7.198, 17.527], [5.916, 5.399, 23.373], [5.914, 0.153, 23.379], [7.33, 0.786, 14.445], [5.877, 4.29, 19.624], [0.485, 3.398, 16.132], [4.095, 8.285, 19.233], [6.062, 5.712, 18.172], [5.973, 9.574, 19.155], [4.168, 0.471, 21.558], [9.188, 5.963, 17.365], [0.874, 3.204, 19.298], [4.167, 9.506, 22.955], [0.667, 0.473, 21.559], [0.668, 4.253, 22.946], [7.572, 2.983, 19.296], [4.17, 8.251, 21.372], [5.842, 0.541, 17.819], [7.666, 4.251, 22.944], [7.219, 6.017, 13.698], [2.418, 0.156, 23.376], [7.563, 1.635, 17.796], [3.926, 9.609, 17.512], [2.388, 1.771, 19.758], [2.419, 6.842, 21.852], [9.414, 2.96, 23.319], [9.452, 2.17, 19.638], [0.095, 4.443, 17.874], [4.153, 3.244, 19.202], [0.714, 8.31, 19.195], [9.421, 8.212, 23.329], [7.766, 8.507, 19.269], [2.501, 4.284, 19.357], [9.748, 9.983, 15.426], [7.668, 5.727, 21.56], [9.417, 1.59, 21.847], [4.091, 1.651, 17.824], [9.419, 6.843, 21.854], [2.42, 5.4, 23.373], [2.384, 9.627, 19.575], [9.408, 9.679, 19.004], [9.49, 7.126, 19.688], [5.877, 1.741, 19.654], [2.419, 2.96, 23.311], [0.663, 3.0, 21.362], [9.419, 0.155, 23.38], [2.418, 1.589, 21.842], [7.667, 3.0, 21.358], [5.852, 7.072, 19.756], [9.418, 5.4, 23.374], [0.669, 5.724, 21.559], [0.353, 7.229, 17.381], [0.668, 8.25, 21.372], [9.255, 0.478, 17.314], [0.668, 9.506, 22.954], [5.918, 6.842, 21.852], [5.916, 2.958, 23.312], [2.433, 0.492, 18.151], [2.356, 3.774, 15.625], [7.984, 4.685, 18.363], [4.169, 5.725, 21.555], [2.418, 8.212, 23.326], [7.581, 9.835, 16.958], [4.615, 4.392, 17.476], [2.493, 8.287, 15.144], [0.559, 8.407, 15.752], [4.603, 6.121, 14.931], [1.072, 1.98, 17.608], [4.265, 4.043, 15.495], [2.468, 10.218, 10.531], [9.04, 7.515, 15.446], [6.127, 5.715, 11.124], [9.228, 5.976, 14.047], [6.788, 5.454, 16.176], [4.337, 2.606, 11.096], [8.91, 1.929, 13.866], [6.258, 7.934, 15.18], [4.306, 8.36, 15.884], [9.616, 4.884, 15.615], [9.561, 2.047, 16.152], [1.961, 7.313, 12.468], [7.846, 9.243, 14.923], [0.24, 2.924, 13.903], [0.964, 9.717, 17.373]]}, "run_times": ["melt and quench of 2 cells with the learned potential PET-MAD, 64 runs (166 atoms): 2,075 to 6,027 s each on 4 vCPUs (AMD EPYC, Intel Xeon).", "r²SCAN relaxation, 120 runs (166 atoms): 161 to 1,134 s each on 16 vCPUs (AMD EPYC, Intel Xeon).", "HSE06 single point, 3 runs (166 atoms): 475 to 554 s each on 16 vCPUs (AMD EPYC)."]}